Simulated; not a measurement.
{"title": "Selective deposition: binding and first reactions of SiMe₃(OMe) [methoxytrimethylsilane] on bare Ru(0001)", "notation": "A star marks what is bound to the surface. Me is methyl and OMe is methoxo.", "series": [{"series": "Selective deposition: SiMe₃(OMe) [methoxytrimethylsilane] on each surface", "what_changes": "the surface"}, {"series": "Selective deposition: each inhibitor on bare Ru(0001)", "what_changes": "the inhibitor"}], "method": {"slab": "The slab was cut from the bulk crystal, with 4 atomic layers. The lowest 2 are held at the bulk's places. For this record DFT relaxed all but the 32 held atoms of the slab's 64 (Ru₆₄), in a periodic cell of 10.79 by 10.79 Å at 120° (1.01 nm²) that is 27.5 Å high.", "dft": "Plane-wave PAW DFT, with a cutoff of 540 eV (around which the plane waves fade out), a 3×3 mesh of k-points shifted from Γ by 0.5 and 0.5 of a step, Gaussian smearing of 0.2 eV and a dipole correction. Each gas is one molecule in a box, at the same cutoff. Structures were converged on r²SCAN+rVV10's own forces, to 0.03 eV/Å unless a doubt says otherwise, by our optimiser, in which a learned potential only chooses the next point. Each energy is then a single point with a search for lower electronic states, magnetic ones included. The values in optB88-vdW, rev-vdW-DF2 and RPBE are such single points on r²SCAN+rVV10's structures, and not those methods' own minima or saddles. RPBE has no dispersion term, so can put a state that dispersion binds, as it does a large adsorbed molecule, far too high.", "search_for_poses": "Poses of the whole molecule were proposed by the learned potential PET-MAD-S 1.6.0 and another learned potential, from 240 starts and by brief heating. DFT relaxed 6 of the lowest. The bound state is the lowest that stayed whole, of those and of the reactions' own starts, and a lower one may exist.", "search_for_reactions": "The sorts of reaction were chosen by rule, from the molecule's groups and the face's sites. Each was searched with the potential PET-MAD (PET-MAD-S 1.6, learned from r²SCAN without spin), with D3(BJ) added, from many docked starts at a few sites of each kind and from the lowest poses, by climbing from half-made bonds and by driving them. DFT followed the likeliest paths of the likeliest sorts, going by their tops and by how firmly their products are held. A product is its own path's, where one was joined, and a lower one may lie at another site. A saddle has a negative curvature in DFT, and was followed down on both sides. No barrier was searched for between the gas, the bound state and a path's own start. A lower path, or another reaction altogether, may exist.", "warnings": "The optimiser's points go through the program's interface for dynamics, which can warn of a trajectory's energy whenever the search jumps to an unrelated structure. A real change of electronic state at a given structure shows against its single point, and is then listed as a doubt.", "states": "All of these are r²SCAN+rVV10's, unless a key names another method. An atom's number is its place in the cell, and a bonded neighbour is any atom within about 1.3 times the sum of the covalent radii, which at a saddle can be a mere contact. Energies count from the surface before the step, with any arriving gas far away. An imaginary wavenumber is from DFT's curvature along a direction that the optimiser's model gave, so its size is a lower limit. Where a molecule has no bound empty level, its LUMO is a state of its box. A d band's centre is taken from 10 eV below the Fermi level to 5 eV above. The dipole is the whole cell's, and is positive where its positive end is on top. Lists of vibrations hold the other atoms still, and so can give a smaller imaginary one. Positions are those of the molecule and the atoms that hold it, with the vacuum along +z."}, "known_errors": ["This method's transition states missed our check against measurements: r²SCAN+rVV10 put 18 of 19, mostly of small molecules on silicon and metals, lower against the gas than experiments do, and was off by 0.38 eV on average (76% of their mean size, or 3.7 decades in a rate at 250 °C), and rev-vdW-DF2 by 0.30 eV (59%). A second check judged r²SCAN+rVV10's mean errors by pass marks that we fixed beforehand. Its measurements are mostly of small molecules, and its desorptions mostly of weakly bound ones, near 200 K. The 55 free-energy barriers to desorption from metals were 22% off, mostly too high, which passes, but is no better than guessing one value for all (rev-vdW-DF2 was 30% off, mostly too low, and misses). Without Au and Ag r²SCAN+rVV10's error is 32%, which would miss. The 31 on bare oxides and graphite were 18% off, which passes (rev-vdW-DF2 was 29% off, and misses). The 20 prefactors of desorption were 1.5 decades off, mostly too high, which only just passes, but is no better than guessing one value for all. The 16 free-energy barriers to a first reaction on metals were 26% off, mostly too low, which misses (rev-vdW-DF2 was 26% off, mostly too low, and misses). The 14 free-energy barriers to a layer's decomposition on metals were 51% off, mostly too high, which misses, and is no better than guessing one value for all (rev-vdW-DF2 was 50% off, and misses). The worst was four times too high, in a perfect layer that left its fragments no free site, and 3 more layers gave no value. The 10 chances that a precursor reacts at a collision were 4.2 decades off, too high in 8, which misses, and is no better than guessing one value for all (rev-vdW-DF2 was 4.0 decades off, too high in 8, and misses). About half of those references are our estimates from the dose that saturates a face, whereas the calculation is for its best site. The 12 chances that H₂ or CH₄ reacts at a collision with a metal were 1.6 decades off, too high in 12, which passes (rev-vdW-DF2 was 1.0 decades off, too high in 10, and passes). The 43 full layers' densities were 27% off, which misses. On metals the outcome was right for 42 of 43 molecules that react on heating, and 18 of 27 that leave whole, which misses. Another 5 of its slowest cases hadn't ended. No rate was checked for a precursor of Mo, Ru or Hf, on a native oxide, or for any precursor on a layer.", "In r²SCAN+rVV10, 39 bound states moved by 0.02 eV on average (1% of the binding), and by 0.2 eV at most. The tops of 34 fastest reactions moved by 0.11 eV (11% of the barrier): four were lower by 0.1 to 0.5 eV, and three were higher, the worst by 0.8 and 1.2 eV. Once a slower reaction's top fell by 0.5 eV, which made it the fastest. Both searches share their potentials and their rules for sites, so they can miss the same path.", "Outside the rates, energies are electronic ones, extrapolated to no smearing, with no zero-point, thermal or entropy terms and no spin–orbit coupling. They hold for this slab and coverage, and the slab's size wasn't varied for this case.", "The face is one ideal slab, without steps, defects or impurities other than any that its description names, and it carries one such molecule in each cell.", "These are calculated steps on ideal slabs, and no forecast of whether or where a film grows, even where the methods agree. A rule that we built on such steps called 22 of 50 published cases of selective deposition rightly (44%), where always saying “no selectivity” gets 25."], "binding": {"value": {"quantity": "adsorption energy, which is negative where it binds. With its sign turned it's the barrier to desorption, if none lies in the way of adsorption", "eV": {"r²SCAN+rVV10": -1.04, "optB88-vdW": -0.81, "rev-vdW-DF2": -0.74, "RPBE": 0.65}, "agreement": "The slab's 3 methods with dispersion agree on the sign, and span 0.30 eV, or 29% of r²SCAN+rVV10's value. RPBE, without dispersion, has the opposite sign to r²SCAN+rVV10."}, "relaxed_poses_above_the_lowest_in_r²SCAN+rVV10_eV": "0.00, 0.00, 0.02, 0.02, 0.32, 0.32. These are the relaxations' own energies, before any search for a lower magnetic state.", "held_by": "1 bond between its O and the face's Ru", "shortest_distances_Å": {"its O to the face's Ru": 2.33}, "states": {"the surface alone": {"bonded_neighbours_Å": {"Ru49": "9 Ru at 2.57 to 2.70", "Ru53": "9 Ru at 2.57 to 2.70"}, "bader_charges_e": {"Ru49": -0.06, "Ru53": -0.06}, "work_function_eV": 5.15, "d_band_centres_from_the_fermi_level_eV": {"Ru49": -1.65, "Ru53": -1.65}, "dipole_e_Å": 0.02}, "the free molecule": {"bonded_neighbours_Å": {"Si65": "O79 1.65, C66 1.86, C70 1.87, C74 1.87", "H69": "C66 1.09", "O79": "C78 1.41, Si65 1.65"}, "bader_charges_e": {"Si65": 3.05, "H69": 0.01, "O79": -1.42}, "homo_lumo_gap_eV": {"r²SCAN+rVV10": 6.26}}, "the bound molecule": {"bonded_neighbours_Å": {"Ru49": "O79 2.33, 9 Ru at 2.61 to 2.73", "Ru53": "9 Ru at 2.58 to 2.74", "Si65": "O79 1.70, C66 1.85, C74 1.86, C70 1.86", "H69": "C66 1.12", "O79": "C78 1.44, Si65 1.70, Ru49 2.33"}, "bader_charges_e": {"Ru49": 0.1, "Ru53": -0.01, "Si65": 3.03, "H69": -0.01, "O79": -1.38, "sum over the atoms from the gas": -0.02}, "work_function_eV": 3.72, "dipole_e_Å": 0.81}}, "vibrations": {"method": "r²SCAN+rVV10, harmonic, with imaginary wavenumbers written as negative", "moving_atoms": "C4H12OSi", "zero_point_energy_less_the_reactants_eV": -0.02, "wavenumbers_per_cm": [3110, 3096, 3094, 3070, 3069, 3063, 3019, 3010, 2999, 2979, 2877, 2679, 1478, 1475, 1459, 1451, 1449, 1436, 1427, 1425, 1393, 1278, 1273, 1201, 1174, 1149, 1012, 864, 848, 831, 762, 741, 708, 697, 680, 644, 608, 350, 326, 286, 269, 223, 218, 199, 187, 157, 142, 123, 111, 93, 58, 48, 42, 17]}, "positions_Å": "Ru49 1.33 0.78 12.37; Ru53 4.06 0.78 12.33; Si65 2.34 0.40 15.82; C66 3.94 0.98 15.08; H67 4.75 0.99 15.81; H68 3.86 2.00 14.67; H69 4.29 0.25 14.32; C70 2.00 1.33 17.39; H71 1.16 0.93 17.97; H72 2.88 1.28 18.03; H73 1.80 2.39 17.19; C74 2.34 -1.44 16.09; H75 3.12 -1.72 16.80; H76 2.53 -1.98 15.16; H77 1.38 -1.80 16.49; C78 -0.22 0.54 15.15; O79 1.12 0.79 14.69; H80 -0.49 -0.51 15.00; H81 -0.90 1.18 14.57; H82 -0.32 0.82 16.20"}, "reactions": [{"sort": "scission of one of its C–H bonds", "equation": "SiMe₃(OMe) → C₄H₁₁OSi* + H*, by C–H scission", "reacting_bonds": {"where_the_path's_search_began": "at a C bonded to three H and one Si, over one Ru atom", "bonds_to_break": ["C66–H68"], "pairs_that_the_search_drew_together": ["H68–Ru56", "C66–Ru56"]}, "outcome": "One saddle was found on the path. The product has a lower form, which a learned potential found and DFT relaxed, and the way to it wasn't calculated. The reaction energy is that form's.", "values": [{"quantity": "barrier, from the bound molecule to the highest saddle", "eV": {"r²SCAN+rVV10": 0.38, "optB88-vdW": 0.51, "rev-vdW-DF2": 0.4, "RPBE": 0.67}, "agreement": "The slab's 3 methods with dispersion span 0.13 eV, or 34% of r²SCAN+rVV10's value."}, {"quantity": "energy of the highest saddle, from the reactants apart", "eV": {"r²SCAN+rVV10": -0.67, "optB88-vdW": -0.3, "rev-vdW-DF2": -0.34, "RPBE": 1.31}, "agreement": "The slab's 3 methods with dispersion agree on the sign, and span 0.37 eV, or 55% of r²SCAN+rVV10's value. RPBE, without dispersion, has the opposite sign to r²SCAN+rVV10."}, {"quantity": "reaction energy with all the products on the surface, from the reactants apart", "eV": {"r²SCAN+rVV10": -1.85, "optB88-vdW": -1.36, "rev-vdW-DF2": -1.46, "RPBE": 0.26}, "agreement": "The slab's 3 methods with dispersion agree on the sign, and span 0.49 eV, or 26% of r²SCAN+rVV10's value. RPBE, without dispersion, has the opposite sign to r²SCAN+rVV10."}], "states": [{"state": "the path's start", "is": "a minimum", "energy_eV": -1.04, "lengths_Å": {"C66–H68": 1.11, "H68–Ru56": 2.13, "C66–Ru56": 2.89}, "bonded_neighbours_Å": {"Ru56": "9 Ru at 2.58 to 2.74", "C66": "H69 1.09, H67 1.10, H68 1.11, Si65 1.85", "H68": "C66 1.11"}, "bader_charges_e": {"Ru56": -0.02, "C66": -0.8, "H68": -0.01, "sum over the atoms from the gas": -0.02}, "work_function_eV": 3.74, "dipole_e_Å": 0.8, "other_bonds_since_the_reactants": "Ru60–O79 formed"}, {"state": "the saddle", "is": "a saddle", "energy_eV": -0.67, "lengths_Å": {"C66–H68": 1.46, "H68–Ru56": 1.71, "C66–Ru56": 2.31}, "imaginary_wavenumber_per_cm": 899, "bonded_neighbours_Å": {"Ru56": "H68 1.71, C66 2.31, 9 Ru at 2.63 to 2.75", "C66": "H69 1.10, H67 1.10, Si65 1.85, Ru56 2.31", "H68": "Ru56 1.71"}, "bader_charges_e": {"Ru56": 0.06, "C66": -0.96, "H68": -0.02, "sum over the atoms from the gas": -0.2}, "work_function_eV": 3.79, "dipole_e_Å": 0.77, "other_bonds_since_the_reactants": "Ru60–O79 formed"}, {"state": "the path's end", "is": "a minimum", "energy_eV": -1.16, "lengths_Å": {"C66–H68": 2.31, "H68–Ru56": 1.92, "C66–Ru56": 2.17}, "bonded_neighbours_Å": {"Ru56": "H68 1.92, C66 2.17, 9 Ru at 2.64 to 2.80", "C66": "H69 1.10, H67 1.10, Si65 1.82, Ru56 2.17", "H68": "Ru52 1.80, Ru53 1.81, Ru56 1.92"}, "bader_charges_e": {"Ru56": 0.18, "C66": -1.03, "H68": -0.24, "sum over the atoms from the gas": -0.54}, "work_function_eV": 4.0, "dipole_e_Å": 0.65, "other_bonds_since_the_reactants": "Ru52–H68, Ru53–H68 and Ru60–O79 formed"}, {"state": "the settled product", "bonded_neighbours_Å": {"Ru56": "C66 2.18, 9 Ru at 2.57 to 2.76", "C66": "H67 1.12, H69 1.16, Si65 1.87, Ru56 2.18, Ru57 2.30, Ru53 2.48", "H68": "Ru52 1.89, Ru64 1.90, Ru49 1.90"}, "bader_charges_e": {"Ru56": 0.08, "C66": -1.09, "H68": -0.29}, "work_function_eV": 3.84, "dipole_e_Å": 0.74}], "vibrations_at_its_top": {"method": "r²SCAN+rVV10, harmonic, with imaginary wavenumbers written as negative", "moving_atoms": "C4H12OSi", "zero_point_energy_less_the_reactants_eV": -0.16, "wavenumbers_per_cm": [3102, 3096, 3091, 3086, 3039, 3036, 3023, 3014, 2981, 2955, 2818, 1629, 1477, 1466, 1457, 1448, 1444, 1422, 1372, 1366, 1288, 1268, 1181, 1162, 1086, 1043, 1014, 828, 815, 773, 736, 727, 710, 666, 624, 617, 475, 378, 295, 282, 274, 253, 206, 201, 172, 147, 141, 130, 103, 88, 68, 48, 38, -899]}, "positions_Å": {"the saddle": "Ru56 0.00 7.79 12.39; Ru60 2.71 7.79 12.35; Si65 1.33 7.27 15.37; C66 -0.17 8.08 14.67; H67 -1.02 7.60 15.19; H68 -1.09 8.36 13.57; H69 -0.16 9.13 15.00; C70 1.30 5.41 15.39; H71 2.26 5.00 15.74; H72 0.52 5.07 16.08; H73 1.07 4.89 14.44; C74 1.48 7.83 17.15; H75 0.51 7.68 17.65; H76 1.71 8.90 17.22; H77 2.22 7.28 17.72; C78 3.99 7.72 15.24; O79 2.71 7.85 14.58; H80 3.90 8.04 16.28; H81 4.69 8.38 14.72; H82 4.35 6.69 15.18", "the settled product": "Ru49 -4.06 10.15 12.33; Ru52 -2.72 7.76 12.33; Ru53 -1.35 10.12 12.31; Ru56 -0.01 7.84 12.32; Ru57 1.33 10.14 12.30; Ru60 2.70 7.77 12.35; Ru64 5.40 7.79 12.32; Si65 0.97 8.06 15.30; C66 0.17 9.18 14.04; H67 -0.77 9.62 14.46; H68 -4.04 8.57 13.40; H69 0.93 10.04 14.17; C70 0.10 6.49 15.77; H71 -0.96 6.68 15.92; H72 0.17 5.72 14.99; H73 0.51 6.08 16.70; C74 1.31 9.06 16.84; H75 1.80 8.49 17.63; H76 0.36 9.42 17.25; H77 1.92 9.94 16.60; C78 3.50 7.06 15.35; O79 2.48 7.74 14.59; H80 3.32 7.20 16.42; H81 4.47 7.48 15.08; H82 3.49 5.99 15.10"}}, {"sort": "scission of its Si–OMe bond", "equation": "SiMe₃(OMe) → SiMe₃* + OMe*", "outcome": "DFT joined no sound path from the reactants to the product. Nor did it find a saddle near the proposed top. The product has a lower form, which a learned potential found and DFT relaxed, and the way to it wasn't calculated. The reaction energy is that form's.", "doubts": ["Some of these results are doubtful; see the notes after them."], "values": [{"quantity": "barrier, from the bound molecule to the constrained top", "eV": {"r²SCAN+rVV10": 0.76, "optB88-vdW": 0.89, "rev-vdW-DF2": 0.72, "RPBE": 1.19}, "agreement": "The slab's 3 methods with dispersion span 0.17 eV, or 22% of r²SCAN+rVV10's value."}, {"quantity": "energy of the constrained top, from the reactants apart", "eV": {"r²SCAN+rVV10": -0.29, "optB88-vdW": 0.08, "rev-vdW-DF2": -0.02, "RPBE": 1.84}, "agreement": "The slab's 3 methods with dispersion disagree on the sign, and span 0.37 eV, or 128% of r²SCAN+rVV10's value. RPBE, without dispersion, has the opposite sign to r²SCAN+rVV10."}, {"quantity": "reaction energy with all the products on the surface, from the reactants apart", "eV": {"r²SCAN+rVV10": -1.36, "optB88-vdW": -0.9, "rev-vdW-DF2": -1.0, "RPBE": 0.77}, "agreement": "The slab's 3 methods with dispersion agree on the sign, and span 0.46 eV, or 34% of r²SCAN+rVV10's value. RPBE, without dispersion, has the opposite sign to r²SCAN+rVV10."}], "states": [{"state": "the constrained top", "lengths_Å": {"Si65–O79": 2.05, "Si65–Ru56": 2.44, "O79–Ru60": 2.05}, "bonded_neighbours_Å": {"Ru56": "Si65 2.44, 9 Ru at 2.56 to 2.75", "Ru60": "O79 2.05, 9 Ru at 2.60 to 2.75", "Si65": "C74 1.89, C70 1.92, C66 2.06, O79 2.05, Ru56 2.44, Ru55 2.80", "O79": "C78 1.42, Si65 2.05, Ru60 2.05"}, "bader_charges_e": {"Ru56": -0.25, "Ru60": 0.24, "Si65": 2.38, "O79": -1.2}, "work_function_eV": 4.33, "dipole_e_Å": 0.46}, {"state": "the settled product", "bonded_neighbours_Å": {"Ru50": "C66 2.53, 9 Ru at 2.61 to 2.76, Si65 2.73", "Ru61": "O79 2.17, 9 Ru at 2.57 to 2.77", "Si65": "C74 1.89, C70 1.92, C66 1.92, Ru54 2.41, Ru50 2.73, Ru49 2.76", "O79": "C78 1.43, Ru60 2.12, Ru61 2.17, Ru64 2.19"}, "bader_charges_e": {"Ru50": 0.04, "Ru61": 0.13, "Si65": 2.22, "O79": -1.1}, "work_function_eV": 3.99, "dipole_e_Å": 0.65}], "notes_on_the_results": {"doubts": ["Its top is no saddle, but a structure on the way that stands in for one, so it's rough.", "In the surface after the step the molecule comes within 2.4 Å of its periodic image, so the values are those of a crowded layer."]}}], "rates": {"about": "Rates are by transition-state theory, from each named method's energies on r²SCAN+rVV10's structures, with a value for each temperature. The spread is the range of the methods' logarithms. rev-vdW-DF2 and optB88-vdW are close kin, so their agreement shows little. Gases are ideal, with their translation, rigid rotation, symmetry number and spin. Calculated vibrations are r²SCAN+rVV10's harmonic ones, of the whole molecule and of the surface's light atoms that it engages. A small imaginary one counts as real, and any under 50 cm⁻¹ is raised to that. Estimated vibrations come from a rule of ours, which turns a gas's rigid motions into soft vibrations and is fitted to calculated ones, so their prefactors are only typical ones. On 919 calculated states, most of them outside that fit, it misses the free energy's thermal part by 12% on average (about 13-fold in a rate at 280 °C), and by far more with bulky ligands, so it's shifted to match a like calculated state where there is one. Every site is taken to cover 0.2 nm², to match the calculated one, to ignore its neighbours and to trap each molecule that strikes it while it's empty. Desorption follows from that by detailed balance. “At once” marks a constant over kT/h, about 10¹³ s⁻¹, where this theory fails and no spread is given. A reaction's rate is how fast an unreacted site is converted for good, if that were its only reaction. A product can fall back until its by-product leaves, or until a further step uses it up, which is assumed to take a second. Only the time that a site spends unreacted is counted, so a rate can exceed that step's. An H atom that splits off an arriving molecule on a metal is assumed not to return. The rate includes the wait for a molecule, so it can't exceed the collisions, and methods that all reach that limit may still differ on the barrier. Tunnelling, other conformers and a weakly bound molecule's free gliding are left out, so the spread isn't the whole error. These are single steps on an ideal face, and not rates of growth.", "celsius": [150, 250, 350, 450], "gas_pressure_Pa": 10, "log10_collisions_with_a_site_per_second": [4.4, 4.4, 4.3, 4.3], "the_whole_molecule": {"vibrations": "calculated", "entropy_of_adsorption_J_per_mol_K_at_250_C_and_1_bar": -188, "desorption": {"log10_prefactor_per_second_at_250_C": 18.0, "arrhenius_activation_energy_eV_at_250_C": {"r²SCAN+rVV10": 0.99, "rev-vdW-DF2": 0.69, "optB88-vdW": 0.76}, "log10_rate_constant_per_second": {"r²SCAN+rVV10": [6.1, 8.4, 9.9, 11.0], "rev-vdW-DF2": [9.7, 11.3, 12.4, 13.1], "optB88-vdW": [8.9, 10.7, 11.8, 12.6], "spread": [3.6, 2.9, 2.5, 2.1]}}, "log10_share_of_sites_taken_if_it_did_not_react": {"r²SCAN+rVV10": [-1.7, -4.1, -5.6, -6.7], "rev-vdW-DF2": [-5.4, -7.0, -8.1, -8.8], "optB88-vdW": [-4.5, -6.3, -7.5, -8.4], "spread": [3.7, 2.9, 2.5, 2.1]}}, "reactions": [{"equation": "SiMe₃(OMe) → C₄H₁₁OSi* + H*, by C–H scission", "note": "By r²SCAN+rVV10 at 350 °C its H could return within a second, so its rate holds only if that H is carried off.", "vibrations": "calculated", "over_its_transition_state_from_the_bound_molecule": {"log10_prefactor_per_second_at_250_C": 12.5, "arrhenius_activation_energy_eV_at_250_C": {"r²SCAN+rVV10": 0.26, "rev-vdW-DF2": 0.29, "optB88-vdW": 0.39}, "log10_rate_constant_per_second": {"r²SCAN+rVV10": [9.4, 10.0, 10.4, 10.7], "rev-vdW-DF2": [9.1, 9.7, 10.2, 10.5], "optB88-vdW": [7.8, 8.7, 9.3, 9.8], "spread": [1.6, 1.3, 1.1, 0.9]}}, "log10_reverse_rate_constant_per_second": {"r²SCAN+rVV10": [-1.2, 1.5, 3.4, 4.8], "rev-vdW-DF2": [-0.6, 2.1, 3.9, 5.2], "optB88-vdW": [0.2, 2.7, 4.4, 5.7], "spread": [1.4, 1.2, 1.0, 0.9]}, "log10_chance_that_a_colliding_molecule_reacts_before_it_leaves": {"r²SCAN+rVV10": [0.0, 0.0, -0.1, -0.5], "rev-vdW-DF2": [-0.8, -1.6, -2.2, -2.6], "optB88-vdW": [-1.1, -2.0, -2.5, -2.9], "spread": [1.1, 2.0, 2.4, 2.4]}, "log10_rate_per_site_per_second_if_it_were_the_only_reaction": {"r²SCAN+rVV10": [4.4, 4.3, 4.2, 3.8], "rev-vdW-DF2": [3.6, 2.7, 2.1, 1.7], "optB88-vdW": [3.3, 2.4, 1.8, 1.4], "spread": [1.1, 1.9, 2.4, 2.4]}}, {"equation": "SiMe₃(OMe) → SiMe₃* + OMe*", "note": "A constrained structure stands in for its transition state, so its rate is rough. By r²SCAN+rVV10 at 250 °C its product mostly falls back, so its rate rests on the assumed further step, and would be higher if that is quicker, as when its parts move apart on the metal or one of them desorbs.", "vibrations": "calculated and estimated", "over_its_transition_state_from_the_bound_molecule": {"log10_prefactor_per_second_at_250_C": 12.5, "log10_rate_constant_per_second": {"r²SCAN+rVV10": [4.2, 5.8, 6.9, 7.7], "rev-vdW-DF2": [4.6, 6.1, 7.2, 7.9], "optB88-vdW": [2.6, 4.5, 5.8, 6.7], "spread": [2.0, 1.6, 1.4, 1.2]}}, "log10_rate_per_site_per_second_if_it_were_the_only_reaction": {"r²SCAN+rVV10": [2.2, -0.8, -3.0, -4.6], "rev-vdW-DF2": [-1.7, -4.2, -5.9, -7.0], "optB88-vdW": [-3.0, -5.2, -6.7, -7.8], "spread": [5.2, 4.4, 3.7, 3.2]}}]}, "run_times": ["placing of the adsorbate's starts, by geometry alone: 4 s on 4 vCPUs (Intel Xeon).", "relaxations with a learned potential, and not DFT, 2 runs (82 atoms): 1 to 25 s each on one shared H100.", "anneals by molecular dynamics, and relaxations with a learned potential, and not DFT, 3 runs (82 atoms): 25 to 73 s each on one shared H100.", "search for poses with the learned potential PET-MAD-S 1.6.0 and D3 (82 atoms): 1,434 s on 16 vCPUs (AMD EPYC).", "r²SCAN+rVV10 relaxation, with the learned potential PET-MAD choosing the steps, 10 runs (64 to 82 atoms): 103 to 411 s each on 16 vCPUs (AMD EPYC).", "r²SCAN+rVV10 single point, with a search for lower electronic states, 9 runs (64 to 82 atoms): 755 to 1,201 s each on 16 vCPUs (AMD EPYC).", "r²SCAN+rVV10 relaxation of a molecule in the DFT code, with the learned potential PET-MAD choosing the steps (18 atoms): 22 s on 8 vCPUs (AMD EPYC).", "r²SCAN+rVV10 single point of a molecule in the DFT code, with a search for lower electronic states (18 atoms): 29 s on 8 vCPUs (AMD EPYC).", "search for the step's paths with the learned potential PET-MAD and D3(BJ), 2 runs (82 atoms): 2,174 to 3,917 s each on 16 vCPUs (AMD EPYC, Intel Xeon).", "r²SCAN+rVV10 search for saddles and their ends in the DFT code, with the learned potential PET-MAD choosing the steps (82 atoms): 3,313 s on 16 vCPUs (AMD EPYC).", "rev-vdW-DF2 single point, with a search for lower electronic states, 6 runs (64 to 82 atoms): 224 to 520 s each on 16 vCPUs (AMD EPYC).", "optB88-vdW single point, with a search for lower electronic states, 6 runs (64 to 82 atoms): 247 to 475 s each on 16 vCPUs (AMD EPYC, Intel Xeon).", "RPBE single point, with a search for lower electronic states, 6 runs (64 to 82 atoms): 226 to 488 s each on 16 vCPUs (AMD EPYC).", "rev-vdW-DF2 single point of a molecule in the DFT code, with a search for lower electronic states (18 atoms): 45 s on 8 vCPUs (AMD EPYC).", "optB88-vdW single point of a molecule in the DFT code, with a search for lower electronic states (18 atoms): 34 s on 8 vCPUs (AMD EPYC).", "RPBE single point of a molecule in the DFT code, with a search for lower electronic states (18 atoms): 24 s on 8 vCPUs (AMD EPYC).", "rev-vdW-DF2 single points on 3 structures in the DFT code, with a search for lower electronic states (82 atoms): 1,150 s on 16 vCPUs (AMD EPYC).", "optB88-vdW single points on 3 structures in the DFT code, with a search for lower electronic states (82 atoms): 1,282 s on 16 vCPUs (AMD EPYC).", "RPBE single points on 3 structures in the DFT code, with a search for lower electronic states (82 atoms): 1,213 s on 16 vCPUs (AMD EPYC).", "search for the lowest product with the learned potential PET-MAD and D3(BJ) (82 atoms): 508 s on 16 vCPUs (AMD EPYC).", "r²SCAN+rVV10 search near a path's top in the DFT code, with the learned potential PET-MAD choosing the steps (82 atoms): 776 s on 16 vCPUs (AMD EPYC).", "r²SCAN+rVV10 force constants by finite differences in the DFT code, 6 runs (82 atoms): 3,251 to 3,781 s each on 16 vCPUs (AMD EPYC).", "r²SCAN+rVV10 force constants by finite differences in the DFT code (18 atoms): 855 s on 8 vCPUs (AMD EPYC)."]}